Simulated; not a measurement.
{"material": "Mo₃Ga on Si(001)", "family": "metallic compounds on silicon and germanium", "design": {"semiconductor": "Si", "face": "(001)", "contact": "Mo3Ga"}, "name": "Mo₃Ga on Si(001)", "semiconductor": "Si", "semiconductor_face": "(001)", "contact": "Mo3Ga", "contact_structure": "relaxed from COD 4003990", "contact_space_group": "Pm-3n", "spin": "none, so any magnetic order is left out", "terminating_element": null, "segregated_element": null, "method": "Periodic cells of alternating semiconductor and contact, each with two interfaces and its own orientation of the contact, which takes the strain. The learned potential PET-MAD chose each cell's endings and arrangement. Our DFT code then relaxed all but the semiconductor's middle in r²SCAN (PAW, 480 eV). A barrier joins r²SCAN's Fermi level to the bulk's HSE06 band edges through the electrostatic potential in that middle, with spin–orbit coupling in the valence edge. It and the interface energy are means of the cell's two interfaces. The interface energy is against the bulk semiconductor and the strained contact, whose strain energy is the learned potential's, at the chemical potentials given, which are in the middle of any range that is left free, and against the pure element for any added atoms. That with no reservoir has each cell at the potentials that favour it least, of those that the two crystals allow. A relaxation has settled once its forces are under 0.12 eV/Å and the next step promises under 0.03 eV, or once they are under 0.35 eV/Å and two steps have gained under 0.03 eV.", "check_against_measurements": {"summary": "This method failed its comparison with measurements on such contacts. Against published barriers of 12 compound contacts on Si and Ge, half of them sputtered nitrides and most with one reading, it was 0.30 eV off (root mean square). The difference between two contacts was 0.36 eV off, which is worse than the 0.26 eV of predicting none, and had the right sign in only 7 of 18 pairs that differ by 0.2 eV or more. Three of the nitrides, including the worst miss, had an amorphous layer at the interface, which the calculation lacks, but it fails without them too. SiGe and interface energies are unchecked. So these values are this method's, and aren't known to be a real contact's.", "properties": {}}, "notes": ["with one cell, the barrier is that of the arrangement found, and another search could give a different one", "every interface is clean and at 0 K; the search lets the outer 3 to 4 Å of each crystal mix, which for a reactive metal can take up most or all of the contact, as that may be only 11 Å thick", "the search is short and can miss the lowest arrangement, and the barriers have no image lowering or band bending", "the k-mesh is shifted to leave out the zone's centre, so states at a band's very edge aren't sampled; a negative barrier means that the Fermi level lies in the band, and its size is rough", "VASP supplied the band edges' small steps from the k-mesh to the true extrema, and the spin–orbit shift"], "electron_barrier_eV": 0.53, "hole_barrier_eV": 0.59, "hse06_band_gap_eV": 1.12, "interface_energy_J_per_m2": 1.4, "interface_energy_with_no_reservoir_J_per_m2": 1.44, "values_are": "means over the cells", "cells_without_a_result": 0, "barrier_standard_error_eV": 0.14, "barrier_standard_error_is": "from the 0.14 eV by which such a contact's cells usually scatter", "chemical_potentials_against_the_elements_eV": {"Si": 0.0, "Mo": -0.13, "Ga": -0.38}, "cells": [{"contact_face": "(100)", "contact_strains_percent": [-1.5, -1.5], "area_angstrom2": 118.4, "formula": "Ga26Mo83Si133", "electron_barrier_eV": 0.53, "hole_barrier_eV": 0.59, "interface_energy_J_per_m2": 1.4, "depth_of_the_deepest_atom_whose_bonding_differs_from_the_bulks_angstrom": 4.1, "k_mesh": [4, 4, 1], "largest_force_eV_per_angstrom": 0.109, "relaxation_settled": true, "thickest_mixed_layer_angstrom": 0.7, "contact_atoms": 109, "contact_atoms_over_3.6_angstrom_from_the_semiconductors": 65, "structure_from_the_learned_potential": {"lattice_angstrom": [[7.693, 7.693, 0.0], [-7.693, 7.693, 0.0], [-0.819, 0.18, 35.464]], "species": ["Mo", "Mo", "Mo", "Mo", "Mo", "Ga", "Mo", "Mo", "Mo", "Mo", "Ga", "Mo", "Mo", "Ga", "Mo", "Ga", "Mo", "Mo", "Mo", "Ga", "Mo", "Mo", "Mo", "Mo", "Mo", "Si", "Si", "Si", "Si", "Si", "Ga", "Si", "Si", "Si", "Mo", "Si", "Si", "Si", "Si", "Si", "Si", "Si", "Si", "Si", "Si", "Si", "Si", "Si", "Si", "Si", "Si", "Si", "Si", "Si", "Si", "Si", "Si", "Si", "Si", "Si", "Si", "Si", "Si", "Si", "Si", "Si", "Si", "Si", "Si", "Si", "Si", "Si", "Si", "Si", "Si", "Si", "Si", "Si", "Si", "Si", "Si", "Si", "Si", "Si", "Si", "Si", "Si", "Si", "Si", "Si", "Si", "Si", "Si", "Si", "Si", "Si", "Si", "Si", "Si", "Si", "Si", "Si", "Si", "Si", "Si", "Si", "Si", "Si", "Si", "Si", "Si", "Si", "Si", "Si", "Si", "Si", "Si", "Si", "Si", "Si", "Si", "Si", "Si", "Si", "Si", "Si", "Si", "Si", "Si", "Si", "Si", "Si", "Si", "Si", "Si", "Si", "Si", "Si", "Si", "Si", "Si", "Si", "Si", "Si", "Si", "Si", "Si", "Si", "Si", "Mo", "Mo", "Si", "Si", "Si", "Si", "Si", "Si", "Si", "Si", "Si", "Si", "Si", "Mo", "Mo", "Mo", "Mo", "Mo", "Mo", "Ga", "Mo", "Ga", "Mo", "Mo", "Ga", "Mo", "Mo", "Mo", "Mo", "Mo", "Mo", "Ga", "Ga", "Mo", "Mo", "Mo", "Mo", "Mo", "Mo", "Mo", "Mo", "Mo", "Mo", "Mo", "Mo", "Mo", "Mo", "Mo", "Ga", "Ga", "Ga", "Ga", "Ga", "Mo", "Mo", "Mo", "Mo", "Mo", "Mo", "Mo", "Mo", "Mo", "Mo", "Mo", "Mo", "Mo", "Mo", "Mo", "Ga", "Ga", "Ga", "Ga", "Ga", "Mo", "Mo", "Mo", "Mo", "Mo", "Mo", "Mo", "Mo", "Mo", "Mo", "Mo", "Mo", "Mo", "Mo", "Mo", "Ga", "Ga", "Ga", "Ga", "Ga"], "cartesian_positions_angstrom": [[-2.26, 10.097, -13.796], [6.969, 7.039, -13.778], [2.332, 8.604, -13.754], [-3.799, 5.493, -13.721], [0.776, 3.995, -13.754], [3.123, 3.259, -12.783], [4.268, 10.54, -12.652], [-4.233, 8.168, -12.643], [-1.111, 2.099, -12.65], [0.411, 6.627, -12.614], [4.704, 7.916, -12.654], [5.032, 5.178, -12.615], [1.159, 1.271, -12.588], [-6.102, 6.279, -12.541], [-0.376, 12.008, -12.56], [0.002, 9.284, -12.543], [2.754, 5.962, -12.603], [1.943, 11.263, -12.549], [-1.911, 7.389, -12.527], [-1.513, 4.731, -12.398], [2.365, 8.627, -11.244], [-2.343, 10.109, -11.205], [-0.789, 14.648, -11.19], [0.962, 3.943, -11.209], [-3.929, 5.444, -10.919], [-4.831, 9.8, -10.658], [4.26, 6.917, -10.515], [0.833, 12.817, -10.404], [0.137, 10.411, -10.295], [-0.216, 5.971, -10.282], [3.692, 4.47, -10.36], [-3.23, 7.862, -10.296], [-0.232, 1.645, -10.244], [3.885, 10.556, -10.187], [-5.804, 7.589, -10.09], [1.862, 5.51, -8.989], [5.911, 6.012, -8.989], [-2.161, 5.764, -8.982], [1.952, 9.613, -8.905], [-1.808, 9.725, -8.836], [-2.04, 2.062, -8.77], [-5.19, 5.485, -8.762], [1.55, 2.009, -8.74], [1.922, 7.572, -7.652], [-1.904, 11.702, -7.584], [-1.925, 7.709, -7.558], [-5.753, 7.577, -7.514], [5.734, 7.784, -7.468], [-1.901, 3.953, -7.445], [1.953, 11.421, -7.376], [1.885, 3.847, -7.352], [-0.003, -0.005, -6.14], [-0.037, 3.861, -6.057], [3.89, 11.525, -6.075], [-3.829, 7.712, -6.147], [-3.8, 11.55, -6.136], [3.804, 7.679, -6.152], [0.017, 7.661, -6.19], [-0.03, 11.56, -6.128], [0.0, 1.923, -4.76], [0.0, 5.77, -4.76], [-3.846, 5.77, -4.76], [-3.846, 9.616, -4.76], [3.846, 5.77, -4.76], [3.846, 9.616, -4.76], [0.0, 9.616, -4.76], [0.0, 13.462, -4.76], [-5.77, 5.77, -3.4], [1.923, 1.923, -3.4], [-1.923, 1.923, -3.4], [-1.923, 5.77, -3.4], [-1.923, 9.616, -3.4], [5.77, 5.77, -3.4], [1.923, 5.77, -3.4], [1.923, 9.616, -3.4], [-5.77, 7.693, -2.04], [1.923, 3.846, -2.04], [-1.923, 3.846, -2.04], [-1.923, 7.693, -2.04], [-1.923, 11.539, -2.04], [5.77, 7.693, -2.04], [1.923, 7.693, -2.04], [1.923, 11.539, -2.04], [3.846, 11.539, -0.68], [-3.846, 7.693, -0.68], [0.0, 0.0, -0.68], [0.0, 3.846, -0.68], [0.0, 7.693, -0.68], [0.0, 11.539, -0.68], [3.846, 3.846, -0.68], [3.846, 7.693, -0.68], [-3.846, 5.77, 0.68], [-3.846, 9.616, 0.68], [0.0, 1.923, 0.68], [0.0, 5.77, 0.68], [0.0, 9.616, 0.68], [0.0, 13.462, 0.68], [3.846, 5.77, 0.68], [3.846, 9.616, 0.68], [-1.923, 1.923, 2.04], [-1.923, 5.77, 2.04], [1.923, 13.462, 2.04], [-5.77, 9.616, 2.04], [1.923, 5.77, 2.04], [1.923, 9.616, 2.04], [-1.923, 9.616, 2.04], [5.77, 5.77, 2.04], [-1.923, 3.846, 3.4], [-1.923, 7.693, 3.4], [-5.77, 7.693, 3.4], [1.923, 3.846, 3.4], [1.923, 7.693, 3.4], [1.923, 11.539, 3.4], [-1.923, 11.539, 3.4], [5.77, 7.693, 3.4], [0.0, 0.0, 4.76], [0.0, 3.846, 4.76], [-3.846, 3.846, 4.76], [-3.846, 7.693, 4.76], [3.846, 3.846, 4.76], [3.846, 7.693, 4.76], [0.0, 7.693, 4.76], [0.0, 11.539, 4.76], [-0.063, 1.904, 6.141], [0.02, 5.761, 6.143], [-3.793, 5.78, 6.155], [-3.846, 9.625, 6.11], [3.844, 5.767, 6.185], [3.931, 9.616, 6.152], [-0.028, 9.601, 6.006], [-0.085, 13.491, 6.13], [1.904, 9.585, 7.285], [-5.794, 5.857, 7.42], [-1.899, 9.593, 7.458], [1.896, 2.04, 7.429], [1.901, 5.836, 7.546], [-1.947, 13.456, 7.639], [5.794, 9.58, 7.681], [-1.872, 5.733, 7.617], [1.495, 11.494, 8.482], [-0.864, 11.411, 8.55], [-1.026, 7.743, 8.594], [-5.75, 7.871, 8.773], [1.382, 7.849, 8.787], [1.65, 3.898, 8.873], [-1.37, 3.783, 9.077], [5.547, 7.626, 9.161], [-3.586, 10.862, 9.237], [-4.193, 6.13, 9.263], [-2.143, 12.707, 10.214], [-2.011, 6.042, 10.321], [-3.836, 8.044, 10.673], [2.32, 10.967, 10.613], [0.548, 6.466, 10.626], [3.694, 7.065, 10.671], [-0.791, 1.839, 10.755], [2.939, 4.487, 10.862], [-2.947, 3.642, 10.884], [-0.569, 10.698, 10.909], [0.32, 13.124, 10.922], [-6.576, 7.753, 10.96], [-1.277, 8.382, 10.953], [0.284, 4.088, 11.098], [1.487, 8.685, 11.411], [6.23, 7.298, 11.6], [-3.028, 10.269, 11.611], [-4.762, 5.661, 11.618], [1.099, 11.44, 12.918], [-2.318, 4.946, 12.929], [-1.17, 12.243, 12.984], [3.87, 8.067, 12.933], [4.244, 5.352, 12.935], [1.944, 6.066, 12.903], [2.301, 3.333, 12.947], [-5.01, 8.352, 12.992], [-0.412, 6.784, 12.968], [-1.923, 2.301, 12.988], [-2.706, 7.558, 13.025], [0.397, 1.482, 13.035], [3.446, 10.702, 13.024], [-0.784, 9.51, 13.162], [0.745, 14.155, 13.182], [0.003, 4.166, 14.084], [1.546, 8.731, 14.094], [-4.623, 5.666, 14.211], [6.121, 7.27, 14.196], [-3.117, 10.307, 14.201], [0.358, 12.994, 15.506], [-1.17, 8.365, 15.482], [-2.728, 3.78, 15.43], [3.444, 6.856, 15.388], [1.911, 2.237, 15.435], [-6.559, 7.622, 15.507], [-0.415, 10.686, 15.488], [-1.937, 6.059, 15.432], [4.208, 9.159, 15.424], [2.68, 4.54, 15.399], [-2.324, 12.622, 15.427], [-3.867, 7.993, 15.459], [2.255, 11.06, 15.424], [0.764, 6.459, 15.394], [-0.787, 1.87, 15.442], [6.143, 7.23, 16.68], [-3.086, 10.307, 16.68], [-4.637, 5.68, 16.694], [1.513, 8.762, 16.642], [-0.016, 4.168, 16.622], [1.139, 11.456, 17.943], [-0.4, 6.843, 17.921], [-1.941, 2.234, 17.914], [4.215, 5.306, 17.906], [-5.017, 8.38, 17.937], [-1.174, 12.228, 17.944], [-2.711, 7.611, 17.942], [3.444, 10.693, 17.913], [1.902, 6.078, 17.892], [0.364, 1.461, 17.92], [0.756, 14.146, 17.97], [-0.783, 9.536, 17.954], [-2.321, 4.926, 17.932], [3.823, 7.997, 17.895], [2.284, 3.388, 17.892], [6.127, 7.229, 19.178], [-3.102, 10.303, 19.183], [-4.629, 5.684, 19.227], [1.525, 8.765, 19.162], [-0.016, 4.158, 19.158], [0.363, 12.99, 20.452], [-1.17, 8.376, 20.419], [-2.703, 3.777, 20.413], [3.449, 6.853, 20.386], [1.903, 2.221, 20.358], [-6.558, 7.604, 20.428], [-0.402, 10.677, 20.449], [-1.936, 6.062, 20.453], [4.213, 9.158, 20.359], [2.678, 4.544, 20.338], [-2.326, 12.608, 20.42], [-3.854, 7.983, 20.426], [2.283, 11.074, 20.414], [0.764, 6.462, 20.397], [-0.781, 1.849, 20.397]]}, "structure_relaxed_in_r2scan": {"lattice_angstrom": [[7.693, 7.693, 0.0], [-7.693, 7.693, 0.0], [-0.812, 0.193, 35.473]], "species": ["Mo", "Mo", "Mo", "Mo", "Mo", "Ga", "Mo", "Mo", "Mo", "Mo", "Ga", "Mo", "Mo", "Ga", "Mo", "Ga", "Mo", "Mo", "Mo", "Ga", "Mo", "Mo", "Mo", "Mo", "Mo", "Si", "Si", "Si", "Si", "Si", "Ga", "Si", "Si", "Si", "Mo", "Si", "Si", "Si", "Si", "Si", "Si", "Si", "Si", "Si", "Si", "Si", "Si", "Si", "Si", "Si", "Si", "Si", "Si", "Si", "Si", "Si", "Si", "Si", "Si", "Si", "Si", "Si", "Si", "Si", "Si", "Si", "Si", "Si", "Si", "Si", "Si", "Si", "Si", "Si", "Si", "Si", "Si", "Si", "Si", "Si", "Si", "Si", "Si", "Si", "Si", "Si", "Si", "Si", "Si", "Si", "Si", "Si", "Si", "Si", "Si", "Si", "Si", "Si", "Si", "Si", "Si", "Si", "Si", "Si", "Si", "Si", "Si", "Si", "Si", "Si", "Si", "Si", "Si", "Si", "Si", "Si", "Si", "Si", "Si", "Si", "Si", "Si", "Si", "Si", "Si", "Si", "Si", "Si", "Si", "Si", "Si", "Si", "Si", "Si", "Si", "Si", "Si", "Si", "Si", "Si", "Si", "Si", "Si", "Si", "Si", "Si", "Si", "Si", "Si", "Mo", "Mo", "Si", "Si", "Si", "Si", "Si", "Si", "Si", "Si", "Si", "Si", "Si", "Mo", "Mo", "Mo", "Mo", "Mo", "Mo", "Ga", "Mo", "Ga", "Mo", "Mo", "Ga", "Mo", "Mo", "Mo", "Mo", "Mo", "Mo", "Ga", "Ga", "Mo", "Mo", "Mo", "Mo", "Mo", "Mo", "Mo", "Mo", "Mo", "Mo", "Mo", "Mo", "Mo", "Mo", "Mo", "Ga", "Ga", "Ga", "Ga", "Ga", "Mo", "Mo", "Mo", "Mo", "Mo", "Mo", "Mo", "Mo", "Mo", "Mo", "Mo", "Mo", "Mo", "Mo", "Mo", "Ga", "Ga", "Ga", "Ga", "Ga", "Mo", "Mo", "Mo", "Mo", "Mo", "Mo", "Mo", "Mo", "Mo", "Mo", "Mo", "Mo", "Mo", "Mo", "Mo", "Ga", "Ga", "Ga", "Ga", "Ga"], "cartesian_positions_angstrom": [[-2.274, 10.076, -13.77], [6.966, 7.024, -13.763], [2.329, 8.6, -13.746], [-3.79, 5.482, -13.698], [0.782, 3.994, -13.741], [3.128, 3.277, -12.75], [4.255, 10.532, -12.653], [-4.233, 8.183, -12.613], [-1.108, 2.078, -12.618], [0.434, 6.62, -12.572], [4.704, 7.913, -12.664], [5.038, 5.158, -12.58], [1.155, 1.29, -12.56], [-6.091, 6.282, -12.553], [-0.403, 11.98, -12.502], [-0.016, 9.239, -12.546], [2.736, 5.964, -12.548], [1.944, 11.268, -12.514], [-1.912, 7.374, -12.502], [-1.521, 4.701, -12.378], [2.324, 8.63, -11.238], [-2.329, 10.106, -11.197], [-0.759, 14.632, -11.222], [0.976, 3.919, -11.2], [-3.96, 5.445, -10.904], [-4.814, 9.796, -10.638], [4.262, 6.94, -10.514], [0.897, 12.815, -10.414], [0.176, 10.347, -10.364], [-0.247, 5.923, -10.276], [3.74, 4.48, -10.3], [-3.245, 7.84, -10.287], [-0.356, 1.622, -10.242], [3.894, 10.547, -10.2], [-5.843, 7.628, -10.068], [1.816, 5.476, -8.991], [5.914, 6.025, -9.017], [-2.186, 5.769, -8.975], [1.948, 9.6, -8.896], [-1.778, 9.715, -8.83], [-2.091, 2.068, -8.727], [-5.216, 5.523, -8.736], [1.427, 2.111, -8.841], [1.915, 7.556, -7.652], [-1.891, 11.703, -7.598], [-1.919, 7.712, -7.556], [-5.732, 7.593, -7.525], [5.722, 7.772, -7.455], [-1.913, 3.966, -7.432], [1.945, 11.424, -7.383], [1.869, 3.826, -7.336], [0.005, 0.007, -6.151], [-0.048, 3.86, -6.044], [3.876, 11.528, -6.071], [-3.826, 7.714, -6.147], [-3.792, 11.544, -6.141], [3.795, 7.671, -6.144], [0.014, 7.659, -6.186], [-0.028, 11.56, -6.124], [0.0, 1.923, -4.76], [0.0, 5.77, -4.76], [-3.846, 5.77, -4.76], [-3.846, 9.616, -4.76], [3.846, 5.77, -4.76], [3.846, 9.616, -4.76], [0.0, 9.616, -4.76], [0.0, 13.462, -4.76], [-5.77, 5.77, -3.4], [1.923, 1.923, -3.4], [-1.923, 1.923, -3.4], [-1.923, 5.77, -3.4], [-1.923, 9.616, -3.4], [5.77, 5.77, -3.4], [1.923, 5.77, -3.4], [1.923, 9.616, -3.4], [-5.77, 7.693, -2.04], [1.923, 3.846, -2.04], [-1.923, 3.846, -2.04], [-1.923, 7.693, -2.04], [-1.923, 11.539, -2.04], [5.77, 7.693, -2.04], [1.923, 7.693, -2.04], [1.923, 11.539, -2.04], [3.846, 11.539, -0.68], [-3.846, 7.693, -0.68], [0.0, 0.0, -0.68], [0.0, 3.846, -0.68], [0.0, 7.693, -0.68], [0.0, 11.539, -0.68], [3.846, 3.846, -0.68], [3.846, 7.693, -0.68], [-3.846, 5.77, 0.68], [-3.846, 9.616, 0.68], [0.0, 1.923, 0.68], [0.0, 5.77, 0.68], [0.0, 9.616, 0.68], [0.0, 13.462, 0.68], [3.846, 5.77, 0.68], [3.846, 9.616, 0.68], [-1.923, 1.923, 2.04], [-1.923, 5.77, 2.04], [1.923, 13.462, 2.04], [-5.77, 9.616, 2.04], [1.923, 5.77, 2.04], [1.923, 9.616, 2.04], [-1.923, 9.616, 2.04], [5.77, 5.77, 2.04], [-1.923, 3.846, 3.4], [-1.923, 7.693, 3.4], [-5.77, 7.693, 3.4], [1.923, 3.846, 3.4], [1.923, 7.693, 3.4], [1.923, 11.539, 3.4], [-1.923, 11.539, 3.4], [5.77, 7.693, 3.4], [0.0, 0.0, 4.76], [0.0, 3.846, 4.76], [-3.846, 3.846, 4.76], [-3.846, 7.693, 4.76], [3.846, 3.846, 4.76], [3.846, 7.693, 4.76], [0.0, 7.693, 4.76], [0.0, 11.539, 4.76], [-0.056, 1.898, 6.139], [0.03, 5.767, 6.15], [-3.799, 5.783, 6.146], [-3.861, 9.624, 6.093], [3.858, 5.763, 6.189], [3.94, 9.62, 6.146], [-0.011, 9.596, 6.013], [-0.07, 13.487, 6.106], [1.925, 9.61, 7.301], [-5.804, 5.885, 7.412], [-1.922, 9.601, 7.433], [1.891, 2.071, 7.436], [1.916, 5.844, 7.557], [-1.907, 13.467, 7.609], [5.793, 9.589, 7.683], [-1.882, 5.748, 7.604], [1.467, 11.529, 8.5], [-0.898, 11.445, 8.498], [-1.038, 7.741, 8.56], [-5.765, 7.874, 8.761], [1.371, 7.856, 8.799], [1.649, 3.914, 8.889], [-1.338, 3.807, 9.084], [5.594, 7.622, 9.183], [-3.544, 10.837, 9.24], [-4.191, 6.13, 9.306], [-2.114, 12.633, 10.245], [-2.003, 6.035, 10.318], [-3.855, 8.049, 10.667], [2.337, 10.977, 10.613], [0.566, 6.494, 10.665], [3.727, 7.021, 10.678], [-0.854, 1.886, 10.763], [2.972, 4.49, 10.853], [-2.966, 3.601, 10.867], [-0.572, 10.684, 10.919], [0.276, 13.142, 10.933], [-6.592, 7.735, 10.94], [-1.282, 8.371, 10.95], [0.272, 4.126, 11.11], [1.416, 8.76, 11.457], [6.237, 7.309, 11.612], [-3.043, 10.236, 11.645], [-4.755, 5.699, 11.651], [1.11, 11.458, 12.93], [-2.276, 4.942, 12.905], [-1.163, 12.249, 13.009], [3.87, 8.094, 12.909], [4.257, 5.356, 12.939], [1.951, 6.073, 12.909], [2.297, 3.329, 12.942], [-5.012, 8.33, 12.972], [-0.396, 6.804, 12.985], [-1.925, 2.311, 12.999], [-2.701, 7.553, 13.04], [0.402, 1.488, 13.002], [3.44, 10.708, 13.039], [-0.785, 9.508, 13.178], [0.742, 14.163, 13.206], [0.017, 4.153, 14.086], [1.551, 8.736, 14.117], [-4.614, 5.668, 14.226], [6.117, 7.28, 14.195], [-3.118, 10.308, 14.208], [0.363, 12.997, 15.529], [-1.172, 8.372, 15.504], [-2.722, 3.794, 15.442], [3.453, 6.868, 15.392], [1.921, 2.241, 15.441], [-6.556, 7.632, 15.527], [-0.409, 10.686, 15.508], [-1.935, 6.062, 15.449], [4.214, 9.163, 15.439], [2.695, 4.534, 15.414], [-2.321, 12.63, 15.453], [-3.867, 7.996, 15.489], [2.26, 11.062, 15.458], [0.772, 6.45, 15.414], [-0.781, 1.88, 15.457], [6.151, 7.242, 16.701], [-3.081, 10.312, 16.705], [-4.636, 5.682, 16.711], [1.521, 8.757, 16.676], [-0.009, 4.171, 16.656], [1.144, 11.462, 17.962], [-0.386, 6.84, 17.93], [-1.926, 2.241, 17.937], [4.226, 5.306, 17.931], [-5.014, 8.384, 17.972], [-1.176, 12.225, 17.96], [-2.709, 7.605, 17.963], [3.447, 10.701, 17.935], [1.907, 6.08, 17.908], [0.368, 1.467, 17.935], [0.756, 14.15, 17.994], [-0.779, 9.532, 17.983], [-2.318, 4.926, 17.957], [3.833, 7.998, 17.908], [2.291, 3.388, 17.91], [6.134, 7.239, 19.201], [-3.1, 10.308, 19.2], [-4.626, 5.694, 19.242], [1.535, 8.774, 19.185], [-0.006, 4.162, 19.187], [0.371, 12.995, 20.477], [-1.158, 8.376, 20.447], [-2.693, 3.795, 20.441], [3.45, 6.862, 20.42], [1.905, 2.239, 20.404], [-6.568, 7.609, 20.452], [-0.398, 10.677, 20.48], [-1.932, 6.064, 20.491], [4.227, 9.157, 20.374], [2.693, 4.552, 20.373], [-2.314, 12.608, 20.437], [-3.85, 7.982, 20.442], [2.293, 11.082, 20.417], [0.769, 6.466, 20.408], [-0.778, 1.861, 20.415]]}}], "run_times": ["structure search with the learned potential PET-MAD (242 atoms): 1,158 s on 16 vCPUs (Intel Xeon).", "r²SCAN relaxation in our DFT code (242 atoms): 607 s on 16 vCPUs (AMD EPYC).", "r²SCAN single point in our DFT code (242 atoms): 827 s on 60 vCPUs (AMD EPYC)."]}